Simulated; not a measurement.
{"formula": "C12H18Dy2N2NiO20", "space_group": "P-1", "property": "electric field gradients and quadrupole couplings", "method": {"name": "r²SCAN+U+rVV10 (U = 2.4 eV on Ni)", "program": "our DFT code", "known_error": "In our tests on 74 crystals, none a known magnet or with a U, 83 quadrupole couplings lay typically 10% from the measured ones, but small ones can be far off, and in four salts with nearly degenerate d orbitals Fe's Mössbauer splittings were mostly 1.6 to 3 times too large."}, "notes": ["The gradients are for atoms at rest. Vzz is the tensor's principal value of largest size. A coupling is the size of eQVzz/h, for the isotope's tabulated quadrupole moment Q (Stone, IAEA, INDC(NDS)-0833, 2021). A site's number counts its element's sites in the structure's order.", "The gradient at Ni is less sure than the known error says. In our repeats of gradients over 0.3 × 10²¹ V/m² that passed our other checks, our DFT code's and VASP's sizes differed by over a quarter at 17 of 48 sites of Ni and 12 of 44 of Ir, against 4% of all others.", "The gradients are those of the magnetic state, whose order, uneven filling of the orbitals or slight distortion can give a site a gradient or an asymmetry that the structure's symmetry forbids. Where it makes a site's atoms differ, the largest is given. An NQR line leaves out the hyperfine field of that order, which would split it.", "Our tests had no ²H, and no ¹⁴N in a molecule. Where water or a CH₃, NH₃ or NH₄ group turns, a measured coupling is an average, and can be far smaller.", "Any hyperfine field from the 4f moments of Dy is left out.", "The remaining notes are on the crystal's structure and ground state.", "Dy is calculated as trivalent, with its 4f electrons held in the core, so their moment and levels are left out. Its PAW file is pslibrary's, regenerated with an added f projector that was set by agreement with VASP.", "In our tests on oxides of divalent Mn or Ni, the gap in r²SCAN with a U was mostly too narrow, by up to 1.8 eV.", "r²SCAN+U+rVV10 can choose the wrong magnetic order, or give one to a crystal that really has none."], "caution": "Some of these results are doubtful; see the notes after them.", "values": {"sites": {"N": {"Vzz_1e21_V_per_m2": -8.08, "asymmetry": 0.4, "Vzz_axis": "at 64° to the line to its nearest atom, an H", "isotope": "14N", "quadrupole_coupling_size_MHz": 3.99, "highest_NQR_line_MHz": 3.39}, "H1": {"Vzz_1e21_V_per_m2": 2.71, "asymmetry": 0.06, "isotope": "2H", "quadrupole_coupling_size_MHz": 0.188, "highest_NQR_line_MHz": 0.144}, "H2": {"Vzz_1e21_V_per_m2": 3.45, "asymmetry": 0.14, "isotope": "2H", "quadrupole_coupling_size_MHz": 0.239, "highest_NQR_line_MHz": 0.187}, "H3": {"Vzz_1e21_V_per_m2": 2.62, "asymmetry": 0.07, "isotope": "2H", "quadrupole_coupling_size_MHz": 0.181, "highest_NQR_line_MHz": 0.139}, "H4": {"Vzz_1e21_V_per_m2": 3.84, "asymmetry": 0.11, "isotope": "2H", "quadrupole_coupling_size_MHz": 0.265, "highest_NQR_line_MHz": 0.207}, "H5": {"Vzz_1e21_V_per_m2": 3.67, "asymmetry": 0.11, "isotope": "2H", "quadrupole_coupling_size_MHz": 0.254, "highest_NQR_line_MHz": 0.197}, "H6": {"Vzz_1e21_V_per_m2": 2.6, "asymmetry": 0.09, "isotope": "2H", "quadrupole_coupling_size_MHz": 0.179, "highest_NQR_line_MHz": 0.139}, "H7": {"Vzz_1e21_V_per_m2": 2.75, "asymmetry": 0.08, "isotope": "2H", "quadrupole_coupling_size_MHz": 0.19, "highest_NQR_line_MHz": 0.146}, "H8": {"Vzz_1e21_V_per_m2": 3.55, "asymmetry": 0.14, "isotope": "2H", "quadrupole_coupling_size_MHz": 0.245, "highest_NQR_line_MHz": 0.192}, "H9": {"Vzz_1e21_V_per_m2": 3.09, "asymmetry": 0.15, "isotope": "2H", "quadrupole_coupling_size_MHz": 0.214, "highest_NQR_line_MHz": 0.168}, "Dy": {"Vzz_1e21_V_per_m2": null}, "Ni": {"Vzz_1e21_V_per_m2": -4.64, "asymmetry": 0.54, "isotope": "61Ni", "quadrupole_coupling_size_MHz": 18.2, "highest_NQR_line_MHz": 9.53}, "C1": {"Vzz_1e21_V_per_m2": 2.43, "asymmetry": 0.45}, "C2": {"Vzz_1e21_V_per_m2": 3.79, "asymmetry": 0.27}, "C3": {"Vzz_1e21_V_per_m2": 4.12, "asymmetry": 0.44}, "C4": {"Vzz_1e21_V_per_m2": 2.78, "asymmetry": 0.39}, "C5": {"Vzz_1e21_V_per_m2": 4.21, "asymmetry": 0.4}, "C6": {"Vzz_1e21_V_per_m2": 3.73, "asymmetry": 0.24}, "O1": {"Vzz_1e21_V_per_m2": -11.7, "asymmetry": 0.61, "isotope": "17O", "quadrupole_coupling_size_MHz": 7.24, "highest_NQR_line_MHz": 2.04}, "O2": {"Vzz_1e21_V_per_m2": 9.41, "asymmetry": 0.94, "isotope": "17O", "quadrupole_coupling_size_MHz": 5.82, "highest_NQR_line_MHz": 1.55}, "O3": {"Vzz_1e21_V_per_m2": -12.6, "asymmetry": 0.35, "isotope": "17O", "quadrupole_coupling_size_MHz": 7.81, "highest_NQR_line_MHz": 2.29}, "O4": {"Vzz_1e21_V_per_m2": -9.77, "asymmetry": 0.89, "isotope": "17O", "quadrupole_coupling_size_MHz": 6.05, "highest_NQR_line_MHz": 1.63}, "O5": {"Vzz_1e21_V_per_m2": -11.1, "asymmetry": 0.64, "isotope": "17O", "quadrupole_coupling_size_MHz": 6.89, "highest_NQR_line_MHz": 1.94}, "O6": {"Vzz_1e21_V_per_m2": -14.1, "asymmetry": 0.79, "isotope": "17O", "quadrupole_coupling_size_MHz": 8.72, "highest_NQR_line_MHz": 2.39}, "O7": {"Vzz_1e21_V_per_m2": -12.3, "asymmetry": 0.47, "isotope": "17O", "quadrupole_coupling_size_MHz": 7.64, "highest_NQR_line_MHz": 2.21}, "O8": {"Vzz_1e21_V_per_m2": -12.0, "asymmetry": 0.56, "isotope": "17O", "quadrupole_coupling_size_MHz": 7.45, "highest_NQR_line_MHz": 2.12}, "O9": {"Vzz_1e21_V_per_m2": -13.6, "asymmetry": 0.75, "isotope": "17O", "quadrupole_coupling_size_MHz": 8.42, "highest_NQR_line_MHz": 2.32}, "O10": {"Vzz_1e21_V_per_m2": -12.4, "asymmetry": 0.7, "isotope": "17O", "quadrupole_coupling_size_MHz": 7.69, "highest_NQR_line_MHz": 2.14}}}, "structure": {"cell": {"a": 7.282, "b": 8.289, "c": 9.703, "alpha": 80.05, "beta": 84.28, "gamma": 84.54}, "sites": [["N", "2i", 0.098, 0.056, 0.1779], ["H", "2i", 0.0102, 0.9843, 0.3949], ["H", "2i", 0.1184, 0.1764, 0.1725], ["H", "2i", 0.1508, 0.8851, 0.7057], ["H", "2i", 0.1597, 0.3556, 0.3186], ["H", "2i", 0.2505, 0.2496, 0.4478], ["H", "2i", 0.2728, 0.8717, 0.2942], ["H", "2i", 0.3829, 0.0446, 0.2074], ["H", "2i", 0.3837, 0.7183, 0.8788], ["H", "2i", 0.4567, 0.3213, 0.2404], ["Dy", "2i", 0.3131, 0.4017, 0.7894], ["Ni", "1a", 0, 0, 0], ["C", "2i", 0.0453, 0.9881, 0.708], ["C", "2i", 0.0584, 0.4614, 0.0612], ["C", "2i", 0.139, 0.1348, 0.7316], ["C", "2i", 0.2784, 0.9623, 0.1977], ["C", "2i", 0.348, 0.8676, 0.0807], ["C", "2i", 0.4083, 0.5474, 0.4757], ["O", "2i", 0.0204, 0.5446, 0.8164], ["O", "2i", 0.106, 0.1828, 0.8504], ["O", "2i", 0.2202, 0.4078, 0.0299], ["O", "2i", 0.2474, 0.8622, -0.0169], ["O", "2i", 0.2486, 0.2073, 0.6388], ["O", "2i", 0.2575, 0.271, 0.3455], ["O", "2i", 0.2745, 0.5533, 0.5665], ["O", "2i", 0.4102, 0.6109, 0.3484], ["O", "2i", 0.4247, 0.6458, 0.8104], ["O", "2i", 0.5077, 0.7963, 0.086]], "relaxed_in": "r²SCAN+U+rVV10 (U = 2.4 eV on Ni)", "starting_structure": "a measured one from the Crystallography Open Database"}, "ground_state": {"method": "r²SCAN+U+rVV10", "program": "our DFT code", "energy_above_hull_meV_per_atom": 108, "magnetic_order_without_4f_moments": "ferromagnetic", "kind_of_order_is_decided_in_this_method": false}, "notes_on_the_results": {"notes": ["In 10²¹ V/m², Vzz comes out as +12.6 (asymmetry 0.46) at Dy. That isn't given as a value, since the 4f electrons are frozen as a round shell, which leaves out their own gradient.", "By Löwdin's projections, N's p orbital along the axis of Vzz holds 1.66 electrons, and the two across it 1.22 each on average. These counts move charge from anions to cations, so they compare only between sites with like neighbours, and to about 0.03 electron. In our tests such counts followed large changes of a gradient, but not always those of about 10%.", "Where the asymmetry is near 1, Vzz's sign and axis say little.", "The remaining notes are on the crystal's structure and ground state.", "The magnetic order is undecided, since the lowest states are too close to rank with confidence. The spins lie 7.3 Å or more apart and hardly couple, so they would be paramagnetic at all but the lowest temperatures."]}, "run_times": {"this_property": ["Our DFT code, r²SCAN+U+rVV10 single point with electric field gradients (55 atoms, 90 k-points, spin-polarised): 2.3 min on 16 vCPUs (AMD EPYC).", "Our DFT code, r²SCAN+U+rVV10 single point (55 atoms, 90 k-points, spin-polarised): 2.8 min on 16 vCPUs (AMD EPYC).", "Together these used 81 vCPU-minutes."]}}